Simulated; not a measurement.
{"formula": "MgV4O10", "space_group": "P-1", "property": "Bader charges", "method": {"name": "r²SCAN+U (U = 1 eV on V), with Bader's analysis of the density", "program": "our DFT code", "known_error": "In our tests on over 100 crystals, our DFT code's and VASP's mean charges of an element differed by 0.01 e in the median, and by about 0.3 e at most, in perchlorates, where our DFT code's match a calculation with all the electrons."}, "notes": ["Sites are numbered by element in the order of the structure's list, and are given only where an element's atoms differ by 0.05 e or more.", "A Bader charge is not an oxidation state: in a salt it's usually smaller, and in an alloy it also counts how the atoms share the space.", "Our own script averages the atoms' charges, and gives any maximum of the density on a bond between two like atoms of a non-metal or metalloid to those atoms.", "The remaining notes are on the crystal's structure and ground state.", "r²SCAN+U can choose the wrong magnetic order, or give one to a crystal that really has none.", "A U can give moments to a compound with one d electron that really has none, as it does the metal SrVO₃, and VO₂, whose ions really pair."], "caution": "The crystal's structure or ground state is in some doubt; see the notes after the results.", "values": {"mean_charges_e": {"Mg": 1.78, "V": 2.23, "O": -1.07}, "charges_of_unlike_sites_e": {"V1": 2.29, "V2": 2.16, "O1": -1.02, "O2": -1.16, "O3": -1.04, "O4": -0.97, "O5": -1.16}, "mean_basin_volumes_Å3": {"Mg": 4.8, "V": 7.5, "O": 15.3}}, "structure": {"cell": {"a": 5.635, "b": 5.803, "c": 6.577, "alpha": 91.97, "beta": 103.93, "gamma": 103.05}, "sites": [["Mg", "1a", 0, 0, 0], ["V", "2i", 0.1628, 0.5525, 0.2785], ["V", "2i", 0.3941, 0.658, 0.8359], ["O", "2i", 0.0067, 0.251, 0.7813], ["O", "2i", 0.0582, 0.7199, 0.8083], ["O", "2i", 0.295, 0.574, 0.5392], ["O", "2i", 0.3834, 0.1031, 0.1328], ["O", "2i", 0.3946, 0.5749, 0.1287]], "relaxed_in": "r²SCAN+U (U = 1 eV on V)", "starting_structure": "a calculated one from the Materials Project"}, "ground_state": {"method": "r²SCAN+U", "program": "our DFT code", "energy_above_hull_meV_per_atom": 30, "magnetic_order": "antiferromagnetic"}, "notes_on_the_results": {"notes": ["The basins leave out 7% of the cell, where the density is under 0.001 electrons per bohr³.", "The remaining notes are on the crystal's structure and ground state.", "The crystal's relaxation moved far from the starting structure.", "The crystal's relaxation began in space group P1 with 15 atoms in the primitive cell, and ended within 0.03 Å of the higher symmetry of space group P-1.", "Another structure of this formula, one from the Materials Project in space group P-1 too but with its atoms arranged differently, lies 10 meV per atom below the crystal."]}, "run_times": {"this_property": ["Our DFT code, r²SCAN+U single point with Bader charges (30 atoms, 120 k-points, spin-polarised): 60 s on 16 vCPUs (AMD EPYC)."]}}